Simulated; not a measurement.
{"formula": "Cs2PdCl4", "space_group": "P4/mmm", "property": "refractive index and optical absorption", "method": {"name": "r²SCAN+rVV10 by independent particles, moved to HSE06's gap, without excitons, local fields, phonons or spin–orbit coupling", "program": "dft", "known_error": "In our tests on 54 crystals with direct gaps over 1.2 eV, it missed the refractive index measured below the gap by 3% on average, while Abbe numbers were about a quarter too high, and absorption near the edge was often only half the measured."}, "notes": ["If this gap lies between the filled and the empty d levels of Pd, excitations within that shell can absorb light far below it.", "The onsets share the error of HSE06's gap. We have no test on such crystals, and in our tests on nine compounds of Pd, Pt or Ir without moments, none an oxide, fluoride or chloride, HSE06 missed the measured gap by 0.3 eV on average, either way.", "The remaining notes are on the crystal's structure and ground state.", "In our tests on compounds of Rh, Ir, Pd, Pt or Au with oxygen or a halogen, the gap in r²SCAN+rVV10 was typically 30 to 50% narrower than HSE06's, which may itself be too wide."], "caution": "Some of these results are doubtful; see the notes after them.", "values": {"refractive_index_at_long_wavelengths": 1.68, "electronic_permittivity": 2.83, "refractive_index_at_589_nm": 1.72, "refractive_index_at_589_nm_by_polarisation": {"across c": 1.77, "along c": 1.6}, "birefringence_at_long_wavelengths": 0.149, "birefringence_at_589_nm": 0.173, "abbe_number": 28, "onset_of_direct_absorption_at_1_per_μm_eV": 4.51, "onset_above_band_gap_eV": 1.16, "onset_of_direct_absorption_at_10_per_μm_eV": 4.82, "direct_absorption_at_589_nm_per_μm": 0, "efficiency_of_an_ideal_solar_cell_0.5_μm_thick_by_direct_absorption_percent": 0.1}, "measured": ["Measured on Cs2PdCl4 (phase not stated): refractive index 1.716 (middle principal value).", "Measured on Cs2PdCl4 (phase not stated): refractive index 1.72 (at 589 nm, in the basal plane).", "Measured on Cs2PdCl4 (phase not stated): refractive index 1.56 (at 589 nm, along c)."], "structure": {"cell": {"a": 7.396, "c": 4.604}, "sites": [["Cs", "2e", 0, 0.5, 0.5], ["Pd", "1a", 0, 0, 0], ["Cl", "4j", 0.2218, 0.2218, 0]], "relaxed_in": "r²SCAN+rVV10", "starting_structure": "a measured one from the Crystallography Open Database"}, "ground_state": {"method": "r²SCAN+rVV10", "program": "dft", "energy_above_hull_meV_per_atom": 8, "magnetic_order": "none"}, "notes_on_the_results": {"notes": ["Every transition is moved up by 1.39 eV, which makes the least direct gap 3.36 eV, as in HSE06. That is also its band gap.", "The transition across r²SCAN+rVV10's least direct gap, at M, is forbidden or nearly so: its Kane energy 2|p|²/m is under 0.01 eV. The first transition at that point whose mean Kane energy is 1 eV or more lies 2.58 eV higher.", "Direct absorption that is under 1 per μm, but can still matter in a thick piece, begins at the least direct gap of 3.36 eV.", "Some polarisation reaches 1 per μm at 4.48 eV, and at 6.22 eV all of them do, a spread of 1.75 eV. By axis, it is first reached at 4.48 eV across c and 6.22 eV along c. In between, the strongest absorption falls back to 1.0 per μm, at 5.41 eV.", "Up to 10 eV, the mean ε₂, smoothed, has peaks of 2.6 at 5.0 eV and 4.5 at 6.1 eV.", "Spin–orbit coupling, which is left out, narrows the band gap by 0.10 eV, and may move the onsets by as much."]}, "run_times": {"this_property": ["HSE06 single point with band energies (7 atoms, 45 k-points, bands at 5 k-points): 14 s on 16 vCPUs (AMD EPYC).", "r²SCAN+rVV10 single point with independent-particle optics, 2 runs (7 atoms, 72 k-points): 16 s (1 k-point for the optics, 20 empty bands) and 1.7 min (49 empty bands) on 4 vCPUs (AMD EPYC).", "Together these used 12 vCPU-minutes."]}}